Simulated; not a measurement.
{"material": "amorphous SiO₂/largely crystalline HfO₂ with an oxide layer of 50% B and 50% Ra", "family": "dipole layers between amorphous silica and largely crystalline hafnia", "design": {"dopant": "Ra", "codopant": "B", "share": 50}, "added_cations_1e14_per_cm2": {"B": 3.63, "Ra": 3.63}, "method": "Learned potentials made this structure. NEP89 quenched the two films, and PET-MAD relaxed them, and then, with every mass set to 25 u, melted the middle of the stack at 5000 K, held it at 3200 K for 4.5 ps, cooled it to 1400 K in 9 ps and then to 100 K, and relaxed it. r²SCAN at 500 eV (PAW, Γ point, dipole correction) then relaxed it for up to 12 steps, towards 0.12 eV/Å. Atoms tagged 0 stayed where the potentials put them, and those tagged 2 moved as one body. The undoped stacks' and crystalline oxides' values were calculated beforehand in the DFT code, with the same PAW files. A threshold shift is the vacuum step of a blank, which is the same stack with a layer of HfO₂, less this stack's.", "check_against_measurements": "This method missed its check: for six elements, differences between mean shifts were 0.32 V off, where 0.25 was allowed and predicting no change gives 0.44. That supports a large change's direction, and not its size. The other quantities are unchecked. No measured shift was compared for B. No measured shift was compared for Ra.", "limits": "There is no silicon channel, gate metal or fixed charge, and the layer was put at the interface by hand. The potentials have no explicit long-range electrostatics. PET-MAD's energies favour large dipoles more than r²SCAN's do, so it probably exaggerates differences between layers. The slab's free faces can set its gap. The melt's height is fixed by an assumed volume for each oxide, which the added thickness mostly repeats.", "note": "This is one small glass. Its step scatters from glass to glass by 0.6 to 1.2 V, depending on the layer, so only the mean of many is a prediction. A state's shares are as the DFT code divides it among the atoms, and another division would give other shares.", "zero_of_the_shifts": "The blank only adds HfO₂ to HfO₂, which should shift nothing, yet its vacuum step lies 0.26 ± 0.05 V from that of the stack with no layer, for an unknown cause. So the zero of these shifts is unsure by about that much, and those from the blank were mostly more negative than the measured ones.", "threshold_shift_of_all_cells_V": {"mean": -0.933, "standard_error": 0.08, "cells": 128, "mean_from_the_stack_with_no_layer": -0.669}, "r2SCAN": {"vacuum_step_hafnia_less_silica_eV": -0.763, "slab_gap_eV": 4.236, "highest_filled_state_shares": {"Si": 0.01, "O": 0.94, "Hf": 0.01, "Ra": 0.02, "B": 0.03}, "lowest_empty_state_shares": {"Si": 0.0, "O": 0.4, "Hf": 0.6, "Ra": 0.0, "B": 0.0}, "threshold_shift_V": -1.021, "largest_force_left_eV_per_angstrom": 0.099, "dopants": {"B": {"effective_coordination_number": 2.9, "oxygen_bond_angstrom": 1.37, "share_of_its_oxygens_on_Si": 0.42, "share_of_its_oxygens_on_Hf": 0.42}, "Ra": {"effective_coordination_number": 6.97, "oxygen_bond_angstrom": 2.856, "share_of_its_oxygens_on_Si": 0.38, "share_of_its_oxygens_on_Hf": 0.54}}, "Si_O_Si_bridges": 44, "oxygens_on_one_Si": 8, "O_O_bonds": 0}, "structure_from_the_learned_potentials": {"cell_angstrom": [10.5, 10.5, 30.0], "elements": "Si Si Si O O Si O Si O O O O O Si O Si O Si O O O Si O O Si O O O O O Si Si Si O Si Si O Si O O O O Si O Si O O O O O Si Si O O O Si Si O O O Si O O Si O O O O O O O O O O Hf O Hf Hf Hf O O Hf O O O O O O Hf Hf O Hf Hf O O Hf Hf O O Hf Hf Hf O O O Hf O Hf O Hf Hf O O O O O Hf O O Hf O O O O O O O O O O Hf O O O O O Hf O O Hf O O O Hf O O O O O Ra B Ra B O O B Ra O Ra O O B", "tags": "011111111000010101011101111100100011001111100111110000000001000010010111211122221121122112212122121221212111221211121122111121211211222121222221111111111111111111", "positions_angstrom": [[6.223, 4.49, 6.832], [6.422, 4.477, 9.926], [8.482, 2.418, 11.03], [3.2, 0.47, 13.238], [0.098, 7.843, 16.037], [1.564, 5.772, 11.085], [0.713, 5.036, 9.906], [0.304, 7.768, 12.801], [0.796, 6.256, 12.467], [4.187, 0.811, 6.181], [7.568, 8.087, 6.283], [6.368, 3.982, 8.36], [7.666, 4.291, 6.084], [6.538, 7.128, 15.286], [9.73, 7.758, 7.764], [4.437, 1.216, 12.379], [4.166, 2.169, 8.375], [4.93, 6.813, 12.928], [9.373, 4.705, 8.018], [9.095, 2.177, 12.535], [3.725, 7.317, 13.787], [1.807, 10.301, 12.79], [4.89, 8.663, 6.636], [1.302, 8.888, 13.527], [9.439, 7.094, 15.193], [6.945, 6.009, 10.252], [5.069, 7.346, 11.366], [6.776, 9.06, 10.81], [3.679, 10.112, 8.475], [10.27, 10.38, 7.492], [7.262, 10.249, 9.734], [9.988, 9.17, 8.506], [6.169, 7.696, 7.092], [6.127, 0.39, 8.657], [6.29, 7.529, 10.304], [4.164, 4.237, 11.839], [9.416, 6.224, 5.734], [9.2, 7.764, 6.229], [9.674, 2.966, 10.124], [2.666, 4.754, 11.585], [4.982, 5.171, 12.867], [10.489, 8.428, 11.36], [1.424, 8.609, 10.547], [8.571, 9.499, 9.183], [10.389, 3.931, 9.031], [4.894, 4.282, 10.404], [7.84, 0.97, 10.649], [7.302, 3.506, 10.893], [2.171, 7.176, 10.506], [8.01, 7.589, 15.765], [9.216, 4.729, 6.388], [3.746, 9.859, 6.855], [6.428, 7.874, 8.715], [5.076, 3.48, 6.226], [2.205, 9.547, 6.314], [0.645, 10.102, 6.158], [0.906, 2.618, 6.489], [0.977, 9.071, 9.126], [0.717, 1.18, 5.686], [4.005, 2.781, 12.485], [3.995, 2.358, 6.755], [5.842, 6.102, 6.794], [2.51, 2.918, 6.363], [4.596, 0.791, 9.138], [4.5, 0.863, 10.756], [0.59, 2.769, 8.109], [10.373, 3.712, 5.812], [2.167, 9.826, 11.276], [10.183, 8.895, 5.463], [9.457, 7.664, 13.663], [6.398, 7.218, 13.677], [6.334, 5.646, 15.889], [9.779, 4.594, 22.714], [6.011, 0.82, 18.749], [7.944, 4.594, 18.955], [6.318, 5.908, 18.342], [1.03, 0.459, 23.007], [6.279, 8.368, 24.104], [2.775, 3.121, 24.107], [6.279, 9.841, 22.715], [9.58, 9.971, 15.557], [9.766, 1.802, 20.432], [6.279, 1.869, 22.522], [1.098, 0.642, 20.849], [4.57, 8.512, 20.805], [4.527, 1.824, 24.48], [1.029, 1.829, 24.48], [4.524, 0.695, 20.868], [6.305, 1.976, 20.361], [9.779, 3.123, 24.107], [2.78, 9.844, 22.721], [9.644, 7.14, 20.41], [6.276, 3.12, 24.106], [9.76, 5.657, 18.95], [1.029, 7.077, 24.48], [9.782, 8.372, 24.109], [4.522, 9.911, 19.191], [2.779, 1.872, 22.521], [8.054, 8.355, 20.341], [4.529, 0.458, 23.006], [4.527, 5.706, 23.0], [9.995, 3.817, 15.994], [6.282, 7.118, 22.518], [4.593, 5.98, 20.771], [8.025, 1.825, 24.478], [1.178, 10.151, 18.854], [5.92, 8.534, 18.718], [2.788, 2.081, 20.411], [8.03, 7.075, 24.473], [1.028, 5.711, 23.004], [6.298, 7.44, 20.343], [1.025, 4.272, 24.533], [4.541, 3.18, 20.744], [0.813, 3.222, 20.308], [2.857, 3.49, 18.904], [4.528, 4.266, 24.528], [1.195, 4.77, 19.063], [1.097, 6.146, 20.818], [9.785, 1.874, 22.523], [2.78, 8.37, 24.107], [10.084, 0.924, 18.682], [6.425, 10.248, 15.837], [1.116, 9.757, 16.864], [8.008, 0.744, 20.878], [8.027, 4.267, 24.529], [7.824, 5.852, 20.724], [9.781, 9.844, 22.72], [8.264, 3.15, 20.237], [6.174, 3.452, 18.869], [6.278, 4.591, 22.715], [2.933, 7.312, 20.433], [2.877, 0.825, 18.843], [4.53, 7.073, 24.473], [2.778, 7.121, 22.52], [9.79, 7.123, 22.521], [2.744, 8.747, 19.051], [8.028, 5.706, 23.002], [0.138, 8.563, 19.51], [2.776, 4.594, 22.718], [8.029, 0.456, 23.007], [4.531, 9.514, 24.531], [8.028, 9.516, 24.532], [1.031, 9.52, 24.537], [4.487, 4.574, 19.269], [10.344, 2.48, 14.516], [5.764, 0.971, 13.186], [9.62, 5.523, 15.126], [8.518, 3.687, 17.237], [4.586, 4.797, 17.157], [8.12, 9.773, 17.972], [10.225, 1.876, 13.321], [7.813, 10.115, 13.5], [0.086, 9.316, 16.089], [2.836, 6.028, 18.864], [5.47, 8.073, 16.032], [5.414, 9.467, 16.282], [5.136, 2.05, 16.278], [0.565, 0.865, 12.866], [2.814, 7.413, 16.233], [4.328, 9.917, 16.957], [0.957, 4.35, 17.108], [5.737, 5.473, 17.121]]}, "structure_after_r2SCAN": {"cell_angstrom": [10.5, 10.5, 30.0], "elements": "Si Si Si O O Si O Si O O O O O Si O Si O Si O O O Si O O Si O O O O O Si Si Si O Si Si O Si O O O O Si O Si O O O O O Si Si O O O Si Si O O O Si O O Si O O O O O O O O O O Hf O Hf Hf Hf O O Hf O O O O O O Hf Hf O Hf Hf O O Hf Hf O O Hf Hf Hf O O O Hf O Hf O Hf Hf O O O O O Hf O O Hf O O O O O O O O O O Hf O O O O O Hf O O Hf O O O Hf O O O O O Ra B Ra B O O B Ra O Ra O O B", "tags": "011111111000010101011101111100100011001111100111110000000001000010010111211122221121122112212122121221212111221211121122111121211211222121222221111111111111111111", "positions_angstrom": [[6.223, 4.49, 6.832], [6.402, 4.464, 9.932], [8.463, 2.405, 11.025], [3.092, 0.455, 13.232], [-0.02, 7.648, 15.911], [1.541, 5.741, 11.066], [0.67, 5.052, 9.881], [0.232, 7.701, 12.766], [0.784, 6.202, 12.45], [4.187, 0.811, 6.181], [7.568, 8.087, 6.283], [6.368, 3.982, 8.36], [7.666, 4.291, 6.084], [6.412, 6.886, 15.22], [9.73, 7.758, 7.764], [4.36, 1.178, 12.381], [4.166, 2.169, 8.375], [4.802, 6.799, 12.849], [9.373, 4.705, 8.018], [9.066, 2.182, 12.523], [3.566, 7.31, 13.645], [1.733, 10.224, 12.77], [4.89, 8.663, 6.636], [1.176, 8.839, 13.509], [9.3, 6.937, 15.08], [6.918, 5.997, 10.251], [5.001, 7.333, 11.288], [6.77, 9.039, 10.805], [3.679, 10.112, 8.475], [10.27, 10.38, 7.492], [7.256, 10.237, 9.744], [9.988, 9.17, 8.506], [6.169, 7.696, 7.092], [6.127, 0.39, 8.657], [6.267, 7.518, 10.296], [4.102, 4.183, 11.789], [9.416, 6.224, 5.734], [9.2, 7.764, 6.229], [9.646, 2.963, 10.1], [2.6, 4.662, 11.502], [4.865, 5.158, 12.808], [10.464, 8.328, 11.299], [1.415, 8.541, 10.528], [8.571, 9.499, 9.183], [10.389, 3.931, 9.031], [4.867, 4.248, 10.371], [7.824, 0.959, 10.647], [7.282, 3.494, 10.889], [2.167, 7.117, 10.454], [7.876, 7.426, 15.666], [9.216, 4.729, 6.388], [3.746, 9.859, 6.855], [6.428, 7.874, 8.715], [5.076, 3.48, 6.226], [2.205, 9.547, 6.314], [0.645, 10.102, 6.158], [0.906, 2.618, 6.489], [0.977, 9.071, 9.126], [0.717, 1.18, 5.686], [3.917, 2.737, 12.423], [3.995, 2.358, 6.755], [5.842, 6.102, 6.794], [2.51, 2.918, 6.363], [4.596, 0.791, 9.138], [4.465, 0.827, 10.749], [0.59, 2.769, 8.109], [10.373, 3.712, 5.812], [2.168, 9.722, 11.288], [10.183, 8.895, 5.463], [9.345, 7.528, 13.553], [6.262, 7.134, 13.625], [6.282, 5.377, 15.769], [9.684, 4.155, 22.631], [5.819, 0.446, 18.692], [7.862, 4.194, 18.861], [6.271, 5.516, 18.226], [0.934, 0.02, 22.924], [6.183, 7.929, 24.021], [2.679, 2.682, 24.024], [6.183, 9.402, 22.632], [9.52, 9.826, 15.531], [9.675, 1.403, 20.353], [6.183, 1.43, 22.439], [1.0, 0.216, 20.776], [4.486, 8.082, 20.76], [4.431, 1.385, 24.396], [0.933, 1.39, 24.396], [4.402, 0.273, 20.816], [6.203, 1.571, 20.272], [9.683, 2.684, 24.024], [2.684, 9.405, 22.638], [9.542, 6.754, 20.309], [6.18, 2.681, 24.023], [9.681, 5.269, 18.868], [0.933, 6.638, 24.397], [9.686, 7.933, 24.025], [4.394, 9.488, 19.145], [2.684, 1.433, 22.438], [7.942, 7.945, 20.306], [4.433, 0.018, 22.923], [4.431, 5.267, 22.917], [9.906, 3.652, 15.888], [6.186, 6.679, 22.434], [4.513, 5.54, 20.685], [7.929, 1.386, 24.395], [1.057, 9.763, 18.766], [5.802, 8.13, 18.657], [2.678, 1.681, 20.325], [7.934, 6.636, 24.39], [0.932, 5.272, 22.921], [6.212, 7.022, 20.256], [0.929, 3.832, 24.45], [4.422, 2.769, 20.642], [0.741, 2.823, 20.228], [2.765, 3.082, 18.781], [4.432, 3.827, 24.445], [1.112, 4.384, 18.981], [1.007, 5.753, 20.729], [9.689, 1.435, 22.44], [2.684, 7.931, 24.023], [10.018, 0.577, 18.605], [6.15, 9.944, 15.81], [1.092, 9.49, 16.764], [7.913, 0.338, 20.785], [7.931, 3.828, 24.446], [7.749, 5.437, 20.642], [9.686, 9.405, 22.637], [8.197, 2.743, 20.129], [6.101, 3.075, 18.832], [6.182, 4.152, 22.631], [2.863, 6.879, 20.37], [2.773, 0.442, 18.759], [4.434, 6.634, 24.39], [2.682, 6.682, 22.437], [9.694, 6.684, 22.438], [2.59, 8.354, 19.074], [7.932, 5.267, 22.919], [-0.058, 8.177, 19.313], [2.68, 4.155, 22.635], [7.933, 0.017, 22.924], [4.435, 9.075, 24.448], [7.932, 9.077, 24.449], [0.935, 9.081, 24.454], [4.401, 4.164, 19.152], [10.412, 2.354, 14.446], [5.655, 0.95, 13.223], [9.473, 5.359, 15.044], [8.473, 3.364, 17.134], [4.554, 4.408, 17.029], [7.977, 9.482, 17.932], [10.199, 1.79, 13.248], [7.659, 9.958, 13.547], [0.014, 9.119, 16.011], [2.758, 5.624, 18.781], [5.291, 7.716, 16.006], [5.211, 9.104, 16.256], [4.461, 1.56, 16.311], [0.468, 0.759, 12.736], [2.663, 7.07, 16.204], [4.103, 9.467, 16.958], [0.896, 4.103, 16.995], [5.692, 5.113, 16.992]]}, "run_times": ["melt and quench of 2 cells with the learned potential PET-MAD, 64 runs (162 atoms): 3,363 to 5,382 s each on 4 vCPUs (AMD EPYC).", "r²SCAN relaxation, 128 runs (162 atoms): 277 to 1,927 s each on 16 vCPUs (AMD EPYC, Intel Xeon).", "HSE06 single point, 4 runs (162 atoms): 402 to 919 s each on 16 vCPUs (AMD EPYC, Intel Xeon)."]}